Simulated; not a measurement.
{"formula": "SrMg4Pt", "space_group": "Pmma", "property": "plasma frequency and Fermi velocity", "method": {"name": "r²SCAN", "program": "The DFT code and BoltzTraP2 26.3.1", "known_error": "In our tests on 28 metals, its plasma frequencies missed the measured ones by 13% in the median and were mostly too high, most of all in the magnets Fe and FeSn, at 1.7 and 2.6 times the measured."}, "notes": ["BoltzTraP2 interpolated the bands from 2160 irreducible k-points. The sums over the Fermi surface are at 300 K, without spin–orbit coupling. The plasma frequency is Drude's, unscreened. All electrons are taken to have one mean free path λ, which isn't calculated. Correlations that make electrons heavier are left out."], "values": {"plasma_frequency_eV": 4.33, "rms_fermi_velocity_1e5_m_per_s": 5.73, "resistivity_times_mean_free_path_1e-16_ohm_m2": 16.3, "lowest_plasma_frequency_eV": 3.47, "highest_plasma_frequency_eV": 4.8, "resistivity_times_mean_free_path_along_best_axis_1e-16_ohm_m2": 13.9, "resistivity_times_mean_free_path_along_worst_axis_1e-16_ohm_m2": 24.1}, "structure": {"cell": {"a": 8.841, "b": 4.289, "c": 7.839}, "sites": [["Sr", "2e", 0.25, 0, 0.4104], ["Mg", "2a", 0, 0, 0], ["Mg", "2f", 0.25, 0.5, 0.0393], ["Mg", "4j", 0.0708, 0.5, 0.7142], ["Pt", "2e", 0.25, 0, 0.8121]], "relaxed_in": "r²SCAN", "starting_structure": "a calculated one from the Alexandria database"}, "ground_state": {"method": "r²SCAN", "program": "dft", "energy_above_hull_meV_per_atom": 8, "magnetic_order": "none"}, "notes_on_the_results": {"notes": ["The plasma frequency is 4.80 eV along a, 4.61 along b and 3.47 along c, with a root mean square of 4.33. On their own k-mesh, these sums have 0.54 states per eV and atom at the Fermi level.", "The resistivity times λ is 13.9 × 10⁻¹⁶ Ω m² along b, 14.1 along a and 24.1 along c, with a harmonic mean of 16.3."]}, "run_times": {"this_property": ["r²SCAN single point with band energies, 10 runs (12 atoms, 168 k-points): from 10 s (bands at 60 k-points) to 39 s (bands at 1,080 k-points) on 16 vCPUs (AMD EPYC), summing to 3.5 min.", "BoltzTraP2, band interpolation and Boltzmann transport, 5 runs (12 atoms, 8 bands): from 5 s (60 irreducible k-points) to 41 s (2,160 irreducible k-points) on 4 vCPUs (AMD EPYC), summing to 69 s.", "Together these used 61 vCPU-minutes."]}}